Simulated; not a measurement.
{"formula": "AuCrGeSe3", "space_group": "Cmcm", "property": "relaxed structure and formation energy", "method": {"name": "r²SCAN", "program": "dft", "known_error": "On compounds other than oxides and halides in our tests, it missed measured formation enthalpies by 0.06 eV per atom and volumes by 1.6% on average. Its competing phases and elements may have used one too. Put on one zero, their energies agreed within 0.13 meV per atom in nine of ten, but about one magnetic run in fifty ended in another state."}, "notes": ["A learned potential took the relaxation's first steps, and DFT finished it. No distortion of lower symmetry was looked for, except any that an order of spins or orbitals brings, so the crystal may be unstable against one.", "The values with spin–orbit coupling rest on a further run, with no atom moved and the spins started along c. All the others leave it out.", "The hull is built from a list of measured and predicted phases of these elements, in the same method. Most of those were relaxed by a learned potential and then loosely by DFT, which in a few left the potential's cell as it was.", "In our tests the cohesive energies of 22 transition metals missed by 0.4 eV per atom on average, and a compound carries its elements' errors in proportion.", "A label such as Se1 counts that element's sites, in the structure's order.", "Our list of phases has no other structure of this formula, so none was compared.", "Its gap is called direct or indirect in the zone of the magnetic cell, which is twice as large as the crystal's primitive cell and folds its bands.", "r²SCAN can choose the wrong magnetic order, or give one to a crystal that really has none."], "caution": "Some of these results are doubtful; see the notes after them.", "structure": {"cell": {"a": 3.75, "b": 13.601, "c": 10.141}, "sites": [["Au", "4c", 0, 0.3287, 0.25], ["Cr", "4a", 0, 0, 0], ["Ge", "4c", 0, 0.6811, 0.25], ["Se", "4c", 0, 0.0467, 0.25], ["Se", "8f", 0, 0.3736, 0.0152]], "relaxed_in": "r²SCAN", "before_relaxation": {"source": "a calculated one from the Open Quantum Materials Database", "space_group": "Cmcm", "cell": {"a": 3.766, "b": 13.851, "c": 10.148}, "sites": [["Au", "4c", 0, 0.3251, 0.25], ["Cr", "4a", 0, 0, 0], ["Ge", "4c", 0, 0.6786, 0.25], ["Se", "4c", 0, 0.045, 0.25], ["Se", "8f", 0, 0.3767, 0.0146]]}}, "values": {"formation_energy_eV_per_atom": -0.4, "energy_above_hull_meV_per_atom": 81, "cohesive_energy_eV_per_atom": 3.46, "band_gap_eV": 0.47, "gap_is_direct": false, "least_direct_gap_eV": 0.64, "density_g_per_cm3": 7.17, "volume_Å3_per_atom": 21.55, "magnetic_order": "antiferromagnetic", "kind_of_order_is_decided_in_this_method": true, "net_moment_μB_per_formula_unit": 0.0, "formation_energy_with_spin_orbit_eV_per_atom": -0.394, "band_gap_with_spin_orbit_eV": 0.43, "dimensions_of_bonding": 3, "is_polar": false, "nearest_neighbours_Å": {"Au–Se": 2.46, "Cr–Se": 2.55, "Ge–Se": 2.62}, "neighbours": {"Au": "2 Se at 2.46 Å (151° apart) and 2 Ge at 2.75 Å [AuSe₂Ge₂, with angles of 86, 100 and 151°; 2 more Se at 3.51 Å]", "Cr": "6 Se (4 at 2.55 and 2 at 2.61 Å) [CrSe₆ octahedron, angles 84 to 96°]", "Ge": "4 Se (2 at 2.62 and 2 at 2.79 Å) and 2 Au at 2.75 Å [GeSe₄, all to one side, with angles of 79, 91 and 149°]", "Se1": "2 Cr at 2.61 Å and 2 Ge at 2.62 Å", "Se2": "1 Au at 2.46 Å, 2 Cr at 2.55 Å and 1 Ge at 2.79 Å"}, "shortest_distances_of_other_pairs_Å": {"Au–Au": 3.75, "Cr–Cr": 3.75, "Ge–Ge": 3.75, "Au–Cr": 3.92}, "lowest_mixture_of_other_formulas": [{"formula": "CrGeSe3", "space_group": "R-3", "share_of_atoms": 0.833, "formation_energy_eV_per_atom": -0.577, "structure_is_by_analogy": true}, {"formula": "Au", "share_of_atoms": 0.167}], "energy_above_that_mixture_meV_per_atom": 81}, "notes_on_the_results": {"notes": ["Through its 6 Se, Cr shares edges with 2 Cr and 4 Ge, and corners with 2 Cr (Cr–Se–Cr 152°). Through its 4 Se, Ge shares edges with 4 Cr, and corners with 2 Ge (Ge–Se–Ge 91°). That count leaves out Au.", "The formation energy is relative to fcc Au, antiferromagnetic bcc Cr, diamond Ge and trigonal Se.", "Without a U, the gap in r²SCAN of a compound with moments on an open d shell can be several times too narrow."]}, "run_times": {"relaxation_and_ground_state": ["The learned potential PET-OMat, first guess at the structure, which DFT may not use (12 atoms): 14 s on 4 vCPUs (AMD EPYC).", "r²SCAN single point, 2 runs (12 atoms): 19 s (48 k-points, spin-polarised) and 19 s (180 k-points, light settings) on 4 vCPUs (AMD EPYC).", "r²SCAN single point, 13 runs (spin-polarised): from 13 s (12 atoms, 192 k-points, light settings) to 2.2 min (24 atoms, 216 k-points) on 16 vCPUs (AMD EPYC), summing to 10 min.", "r²SCAN relaxation (12 atoms, 160 k-points, spin-polarised, 7 steps): 34 s on 16 vCPUs (AMD EPYC).", "r²SCAN single point with band energies, 4 runs (24 atoms, spin-polarised): from 22 s (24 k-points, bands at 13 k-points) to 2.3 min (216 k-points, bands at 78 k-points) on 16 vCPUs (AMD EPYC), summing to 4.7 min.", "r²SCAN+SOC single point with band energies (24 atoms, 24 k-points, bands at 13 k-points): 8.3 min on 16 vCPUs (AMD EPYC).", "Together these used 6.3 vCPU-hours."]}}